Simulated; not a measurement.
{"formula": "Sr2YFe2AlO7", "space_group": "Ima2", "property": "refractive index and optical absorption", "method": {"name": "r²SCAN+U by independent particles, moved to HSE06's gap, without excitons, local fields, phonons or spin–orbit coupling", "program": "dft", "known_error": "We have no test on magnets, and in our tests on 54 other crystals with direct gaps over 1.2 eV, it missed the refractive index measured below the gap by 3% on average."}, "notes": ["In a magnet one shift for all transitions is crude, and those within an ion's own shell, which colour many such crystals, are missing.", "The onsets share the error of HSE06's gap. In our tests on 44 magnetic insulators of 3d metals, HSE06 missed the measured gap, mostly an edge of absorption, by 0.7 eV on average, and was usually too wide.", "The remaining notes are on the crystal's structure and ground state.", "In our tests on oxides, the gap in r²SCAN with a U missed measured ones by 0.5 eV on average, and was about as often too wide as too narrow.", "r²SCAN+U can choose the wrong magnetic order, or give one to a crystal that really has none."], "caution": "The crystal's structure or ground state is in some doubt; see the notes after the results.", "values": {"refractive_index_at_long_wavelengths": 1.96, "electronic_permittivity": 3.83, "refractive_index_at_589_nm": 2.02, "refractive_index_at_589_nm_by_polarisation": {"along a": 2.05, "along b": 2.01, "along c": 2.01}, "birefringence_at_long_wavelengths": 0.022, "birefringence_at_589_nm": 0.041, "abbe_number": null, "onset_of_direct_absorption_at_1_per_μm_eV": 2.71, "onset_above_band_gap_eV": 0.38, "onset_of_direct_absorption_at_10_per_μm_eV": 4.58, "direct_absorption_at_589_nm_per_μm": 0, "efficiency_of_an_ideal_solar_cell_0.5_μm_thick_by_direct_absorption_percent": 8.3}, "structure": {"cell": {"a": 21.856, "b": 5.763, "c": 5.529}, "sites": [["Sr", "8c", 0.1558, 0.0207, 0], ["Y", "4a", 0, 0, 0.0243], ["Fe", "8c", 0.0812, 0.5049, 1.0072], ["Al", "4b", 0.25, 0.5719, 0.0086], ["O", "4b", 0.25, 0.6803, 0.3119], ["O", "8c", 0.063, 0.2017, 0.7775], ["O", "8c", 0.0724, 0.7037, 0.7208], ["O", "8c", 0.1806, 0.0693, 0.4604]], "relaxed_in": "r²SCAN+U (U = 2.5 eV on Fe)", "starting_structure": "a calculated one from the Materials Project"}, "ground_state": {"method": "r²SCAN+U", "program": "dft", "energy_above_hull_meV_per_atom": 62, "magnetic_order": "antiferromagnetic"}, "notes_on_the_results": {"notes": ["Every transition is moved up by 0.45 eV, which makes the least direct gap 2.47 eV, as in HSE06. The band gap in HSE06 is 2.33 eV, and without phonons nothing is absorbed between the two.", "The transition across r²SCAN+U's least direct gap, at Γ, is weak: its Kane energy 2|p|²/m is 0.06 eV, as a mean over polarisations (0.05 along a, 0.12 along b and 0.00 along c). The first transition at that point whose mean Kane energy is 1 eV or more lies 2.12 eV higher.", "Some polarisation reaches 1 per μm at 2.65 eV, and at 2.85 eV all of them do, a spread of 0.20 eV. By axis, it is first reached at 2.65 eV along a, 2.68 eV along b and 2.85 eV along c.", "Up to 9 eV, the mean ε₂, smoothed by 0.1 eV, has a peak of 0.58 at 3.0 eV.", "The mean index rises by 0.0840 from 656 to 486 nm, for an Abbe number of 12.2, which doesn't count, since the crystal absorbs at or near those wavelengths.", "Sunlight (AM1.5G) offers 8.5 mA/cm² above the band gap of 2.33 eV, of which a film 500 nm thick on a mirror, with no reflection at its front, absorbs 4.5 by direct transitions. With only the radiative loss of a perfect absorber with that gap, a film's efficiency would be 8.3%.", "The remaining notes are on the crystal's structure and ground state.", "The lowest calculated mixture of competing phases rests on the fitted energy of Fe, with which that metal's compounds are usually off by 0.1 eV for each of its atoms, and seldom by over 0.3. Alloys and other metal-rich compounds of Fe are left out in r²SCAN+U, and one of them might lower the mixture."]}, "run_times": {"this_property": ["HSE06 single point with band energies (26 atoms, 25 k-points, bands at 4 k-points, spin-polarised): 1.9 min on 16 vCPUs (AMD EPYC).", "r²SCAN+U single point with independent-particle optics (26 atoms, 147 k-points, 234 bands, k·p interpolation between the k-points, spin-polarised): 3.4 min on 16 vCPUs (AMD EPYC).", "r²SCAN+U single point with independent-particle optics (26 atoms, 147 k-points, 1 k-point for the optics, 87 empty bands, spin-polarised): 2.9 min on 16 vCPUs (AMD EPYC).", "Together these used 2.2 vCPU-hours."]}}